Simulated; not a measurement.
{"formula": "YbFe2O4", "space_group": "C2/m", "property": "a calculation that gave no result", "of": {"calculation": "the vibrations' shifts with pressure"}, "method": {"name": "the vibrations' shifts with pressure, for the crystal as relaxed in r²SCAN+U (U = 2.5 eV on Fe)", "program": "dft"}, "notes": ["The remaining notes are on the crystal's structure and ground state.", "A real form can lie above another if it is made at high pressure or temperature. DFT can also misrank two forms, as r²SCAN puts rutile above anatase, and hcp Co above bcc.", "r²SCAN binds trivalent Yb too weakly, by about 0.6 eV for each Yb atom beyond its usual error, and divalent YbCl₂ by 0.4, in our tests against measurement. It also puts Yb's filled 4f levels too high, which narrows the gap of a compound of divalent Yb or closes it.", "r²SCAN+U can choose the wrong magnetic order, or give one to a crystal that really has none.", "With a U, an order of the d orbitals can distort a crystal far more than it really does."], "caution": "The crystal's structure or ground state is in some doubt; see the notes after the results.", "structure": {"cell": {"a": 5.996, "b": 3.456, "c": 8.594, "beta": 103.11}, "sites": [["Yb", "2a", 0, 0, 0], ["Fe", "4i", 0.2155, 0, 0.6432], ["O", "4i", 0.1293, 0, 0.3876], ["O", "4i", 0.2924, 0, 0.8727]], "relaxed_in": "r²SCAN+U (U = 2.5 eV on Fe)", "starting_structure": "a measured one from the Crystallography Open Database"}, "ground_state": {"method": "r²SCAN+U", "program": "dft", "energy_above_hull_meV_per_atom": 29, "magnetic_order": "ferrimagnetic", "kind_of_order_is_decided_in_this_method": false}, "notes_on_the_results": {"notes": ["No shifts with pressure are given, since the moments end in another state, even with no strain.", "The remaining notes are on the crystal's structure and ground state.", "The crystal's structure is within 0.1 Å of space group R-3m.", "The crystal's relaxation began in space group R-3m with 7 atoms in the primitive cell, and didn't keep that symmetry.", "Another structure of this formula, one from the Materials Project in space group P2/m, lies 10 meV per atom below the crystal.", "The lowest calculated mixture of competing phases rests on the fitted energy of Fe, with which that metal's compounds are usually off by 0.1 eV for each of its atoms, and seldom by over 0.3. Alloys and other metal-rich compounds of Fe are left out in r²SCAN+U, and one of them might lower the mixture.", "The magnetic order is undecided, since the lowest states are too close to rank with confidence.", "The crystal comes out as a metal with its U, which suits insulators: a U favours moments, and an order of charges or orbitals that would open a gap can be missed."]}, "run_times": {"this_calculation": ["r²SCAN+U relaxation in a fixed cell, with its SCF unconverged, 9 runs (14 atoms, 540 k-points, spin-polarised): from 3.7 min to 8.9 min (2 steps) on 16 vCPUs (AMD EPYC), summing to 48 min.", "r²SCAN+U relaxation in a fixed cell, 9 runs (14 atoms, 540 k-points, spin-polarised): from 27 min (7 steps) to 58 min (13 steps) on 32 vCPUs, summing to 7.0 h.", "Together these used 236 vCPU-hours."]}}